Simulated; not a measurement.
{"formula": "La3Ru4Ga4", "space_group": "I-43m", "property": "plasma frequency and Fermi velocity", "method": {"name": "r²SCAN", "program": "The DFT code and BoltzTraP2 26.3.1", "known_error": "In our tests on 28 metals, its plasma frequencies missed the measured ones by 13% in the median and were mostly too high, most of all in the magnets Fe and FeSn, at 1.7 and 2.6 times the measured."}, "notes": ["BoltzTraP2 interpolated the bands from 104 irreducible k-points. The sums over the Fermi surface are at 300 K, without spin–orbit coupling. The plasma frequency is Drude's, unscreened. All electrons are taken to have one mean free path λ, which isn't calculated. Correlations that make electrons heavier are left out."], "structure": {"cell": {"a": 7.699}, "sites": [["La", "6b", 0, 0.5, 0.5], ["Ru", "8c", 0.1245, 0.1245, 0.1245], ["Ga", "8c", 0.3078, 0.3078, 0.3078]], "relaxed_in": "r²SCAN", "starting_structure": "a calculated one from the Alexandria database"}, "values": {"plasma_frequency_eV": 2.49, "rms_fermi_velocity_1e5_m_per_s": 2.66, "resistivity_times_mean_free_path_1e-16_ohm_m2": 22.6}, "ground_state": {"method": "r²SCAN", "program": "dft", "energy_above_hull_meV_per_atom": 29, "magnetic_order": "none"}, "notes_on_the_results": {"notes": ["On their own k-mesh, these sums have 0.70 states per eV and atom at the Fermi level."]}, "run_times": {"this_property": ["r²SCAN single point with band energies, 2 runs (11 atoms, 6×6×6 k-mesh): 16 s (bands at 20 k-points) and 23 s (bands at 47 k-points) on 4 vCPUs (AMD EPYC).", "r²SCAN single point with band energies, 3 runs (11 atoms, 6×6×6 k-mesh): from 16 s (bands at 104 k-points) to 44 s (bands at 320 k-points) on 16 vCPUs (AMD EPYC), summing to 1.7 min.", "BoltzTraP2, band interpolation and Boltzmann transport, 3 runs (11 atoms): from 3 s (7 bands, 104 irreducible k-points) to 5 s (7 bands, 47 irreducible k-points) on 4 vCPUs (AMD EPYC), summing to 12 s.", "Together these used 31 vCPU-minutes."]}}